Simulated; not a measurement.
{"formula": "FeGeOS", "space_group": "P2_12_12_1", "property": "electric field gradients and quadrupole couplings", "method": {"name": "r²SCAN", "program": "dft", "known_error": "In our tests on 74 crystals, none a known magnet or with a U, 83 quadrupole couplings lay typically 10% from the measured ones, but small ones can be far off, and in four salts with nearly degenerate d orbitals Fe's Mössbauer splittings were mostly 1.6 to 3 times too large."}, "notes": ["The gradients are for atoms at rest. Vzz is the tensor's principal value of largest size. A coupling is the size of eQVzz/h, for the isotope's tabulated quadrupole moment Q (Stone, IAEA, INDC(NDS)-0833, 2021).", "The remaining notes are on the crystal's structure and ground state.", "r²SCAN can choose the wrong magnetic order, or give one to a crystal that really has none."], "caution": "Some of these results are doubtful; see the notes after them.", "structure": {"cell": {"a": 5.087, "b": 6.927, "c": 8.113}, "sites": [["Fe", "4a", 0.06, 0.1192, 0.087], ["Ge", "4a", 0.0638, 0.1459, 0.3938], ["O", "4a", 0.1136, 0.8504, 0.0098], ["S", "4a", 0.0787, 0.4018, 0.9313]], "relaxed_in": "r²SCAN", "starting_structure": "a calculated one from the Open Quantum Materials Database"}, "values": {"sites": {"Fe": {"Vzz_1e21_V_per_m2": 12.4, "asymmetry": 0.33}, "Ge": {"Vzz_1e21_V_per_m2": -17.4, "asymmetry": 0.16, "isotope": "73Ge", "quadrupole_coupling_size_MHz": 82.5, "highest_NQR_line_MHz": 13.7}, "O": {"Vzz_1e21_V_per_m2": -9.18, "asymmetry": 0.8, "Vzz_axis": "at 87° to its shortest bond (to Ge)", "isotope": "17O", "quadrupole_coupling_size_MHz": 5.68, "highest_NQR_line_MHz": 1.55}, "S": {"Vzz_1e21_V_per_m2": 7.01, "asymmetry": 0.34, "isotope": "33S", "quadrupole_coupling_size_MHz": 11.8, "highest_NQR_line_MHz": 5.99}}}, "ground_state": {"method": "r²SCAN", "program": "dft", "energy_above_hull_meV_per_atom": 167, "magnetic_order": "antiferromagnetic"}, "notes_on_the_results": {"notes": ["By Löwdin's projections, O's p orbital along the axis of Vzz holds 1.84 electrons, and the two across it 1.61 each on average. These counts move charge from anions to cations, so they compare only between sites with like neighbours, and to about 0.03 electron. In our tests such counts followed large changes of a gradient, but not always those of about 10%.", "The gradients are those of the magnetic state, whose order, uneven filling of the orbitals or slight distortion can give a site a gradient or an asymmetry that the structure's symmetry forbids. Where it makes a site's atoms differ, the largest is given. Vzz runs from +11.7 to +12.4 at Fe. An NQR line leaves out the hyperfine field of that order, which would split it.", "Where the asymmetry is near 1, Vzz's sign and axis say little.", "The remaining notes are on the crystal's structure and ground state.", "In its magnetic order, a distortion shifts atoms by up to 0.02 Å, which is averaged out in the structure that is given.", "Without a U, the gap in r²SCAN of a compound with moments on an open d shell can be several times too narrow."]}, "run_times": {"this_property": ["r²SCAN single point with electric field gradients (32 atoms, 72 k-points, spin-polarised): 2.8 min on 16 vCPUs (AMD EPYC).", "r²SCAN single point (32 atoms, 72 k-points, spin-polarised): 3.2 min on 16 vCPUs (AMD EPYC).", "Together these used 97 vCPU-minutes."]}}